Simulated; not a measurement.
{"formula": "Hf6CuP2", "space_group": "P-62m", "property": "orbital make-up of the electronic states", "method": {"name": "r²SCAN, with Löwdin's projections of the states", "program": "our DFT code", "known_error": "In our tests on 61 crystals, our DFT code and VASP agreed within 0.05 eV on a centre and 1 point on a share nine times in ten, but another choice of orbitals often changes a share by 10 to 60% of itself, and typically moves a centre by 0.1 eV, or by 0.3 for an early metal's d and 0.7 for a metal's p."}, "notes": ["Our DFT code projects the states on free atoms' orbitals, made orthogonal by Löwdin's method, and our own script averages over energy, so counts and shares are approximate.", "A shell's centre is the mean energy of the middle 80% of its filled states, over all its element's atoms, and its marks are the means around their 10% and 90% points. Its count includes its share of the bonds, so a formally empty shell has one too.", "Energies are from the Fermi level, and states are counted down to −12 eV, or −17 for Hf 5d and P 3p. A shell may have gaps between its marks, so its centre is a mean and needn't be a level. Weight in a distant band can pull a mark far out, and the centre too.", "Densities of states are of both spins, and are converged to about 5%, except beside narrow peaks and in dips. Those at the Fermi level are averaged over about 0.1 eV, so beside a steep edge they take in its tail.", "The rest of the states lies in shells that aren't named, such as most elements' outer s, or in no orbital, as between the atoms. Most metals' empty p shells aren't projected on, so their neighbours' counts and shares take in part of that weight.", "These states are calculated without spin–orbit coupling, which would split Hf 5d."], "structure": {"cell": {"a": 7.228, "c": 3.609}, "sites": [["Hf", "3f", 0.4125, 0, 0], ["Hf", "3g", 0.7459, 0, 0.5], ["Cu", "1a", 0, 0, 0], ["P", "2d", "1/3", "2/3", 0.5]], "relaxed_in": "r²SCAN", "starting_structure": "a calculated one from the Alexandria database"}, "values": {"filled_shells": {"Hf 5d": {"electrons_per_atom": 3.1, "centre_eV": -2.0, "lower_mark_eV": -5.7, "upper_mark_eV": -0.3}, "Cu 3d": {"electrons_per_atom": 9.5, "centre_eV": -4.09, "lower_mark_eV": -4.5, "upper_mark_eV": -3.4}, "P 3p": {"electrons_per_atom": 3.7, "centre_eV": -4.17, "lower_mark_eV": -5.8, "upper_mark_eV": -1.9}}, "states_at_the_fermi_level_per_eV_per_atom": 0.66, "mean_states_per_eV_per_atom_in_ranges_from_the_fermi_level": {"−1.5 to 0 eV": 0.89, "−0.3 to 0 eV": 0.8, "0 to 0.3 eV": 0.52, "0 to 1.5 eV": 0.5}, "shares_at_the_fermi_level_percent": {"Hf 5d": 82, "Cu 3d": 4, "P 3p": 3, "the rest": 10}, "states_at_the_fermi_level_per_eV_per_atom_of_its_element": {"Hf 5d": 0.81, "Cu 3d": 0.26, "P 3p": 0.1}}, "ground_state": {"method": "r²SCAN", "program": "our DFT code", "energy_above_hull_meV_per_atom": 63, "magnetic_order": "none"}, "notes_on_the_results": {"notes": ["Within 1.5 eV of the Fermi level the density of states, per eV and atom and averaged over about 0.1 eV, is highest (1.21) at −1.15 eV. It stays above half of that from −1.33 to +0.08 eV. Within 1.5 eV of the Fermi level it is lowest (0.29) at +0.60 eV."]}, "run_times": {"this_property": ["Our DFT code, r²SCAN single point with density of states (9 atoms, 360 k-points, 2,178-point k-mesh for the density of states): 89 s on 16 vCPUs (Intel Xeon)."]}}